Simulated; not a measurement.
{"formula": "Na15Pb4", "space_group": "I-43d", "property": "electric field gradients and quadrupole couplings", "method": {"name": "r²SCAN", "program": "dft", "known_error": "In our tests on 74 crystals, none a known magnet or with a U, 83 quadrupole couplings lay typically 10% from the measured ones, but small ones can be far off, and in four salts with nearly degenerate d orbitals Fe's Mössbauer splittings were mostly 1.6 to 3 times too large."}, "notes": ["The gradients are for atoms at rest. Vzz is the tensor's principal value of largest size. A coupling is the size of eQVzz/h, for the isotope's tabulated quadrupole moment Q (Stone, IAEA, INDC(NDS)-0833, 2021). A site's number counts its element's sites in the structure's order.", "Spin–orbit coupling is left out, which can move the gradients at and beside Pb. In our tests it moved some heavy elements' by next to nothing, and Bi's in Bi₂Se₃ by over half.", "The gradients are those of the magnetic state, whose order, uneven filling of the orbitals or slight distortion can give a site a gradient or an asymmetry that the structure's symmetry forbids. Where it makes a site's atoms differ, the largest is given. An NQR line leaves out the hyperfine field of that order, which would split it."], "caution": "Some of these results are doubtful; see the notes after them.", "values": {"sites": {"Na1": {"Vzz_1e21_V_per_m2": -0.1, "asymmetry": 0.0, "Vzz_axis": "along ⟨100⟩", "isotope": "23Na", "quadrupole_coupling_size_MHz": 0.239, "highest_NQR_line_MHz": 0.12}, "Na2": {"Vzz_1e21_V_per_m2": 1.17, "asymmetry": 0.5, "Vzz_axis": "at 80° to its shortest bond (to Pb)", "isotope": "23Na", "quadrupole_coupling_size_MHz": 2.93, "highest_NQR_line_MHz": 1.53}, "Pb": {"Vzz_1e21_V_per_m2": null}}}, "structure": {"cell": {"a": 13.204}, "sites": [["Na", "12a", 0.375, 0, 0.25], ["Na", "48e", 0.0392, 0.3761, 0.1517], ["Pb", "16c", 0.2083, 0.2083, 0.2083]], "relaxed_in": "r²SCAN", "starting_structure": "a measured one from the Crystallography Open Database"}, "ground_state": {"method": "r²SCAN", "program": "dft", "energy_above_hull_meV_per_atom": 0, "magnetic_order": "ferromagnetic", "kind_of_order_is_decided_in_this_method": false}, "notes_on_the_results": {"notes": ["In 10²¹ V/m², Vzz comes out as +1.67 (asymmetry 0.00) at Pb. That isn't given as a value, since it changes much with the k-points.", "The remaining notes are on the crystal's structure and ground state.", "The magnetic order is undecided, since the lowest states are too close to rank with confidence. DFT often gives a metal weak moments that the real one lacks, so this one's may not be real.", "The moments vanish in a run with spin–orbit coupling, so the magnetic order that is given may exist only without it."]}, "run_times": {"this_property": ["r²SCAN single point with electric field gradients, 2 runs (38 atoms, spin-polarised): 70 s (4×4×4 k-mesh) and 1.9 min (5×5×5 k-mesh) on 16 vCPUs (Intel Xeon)."]}}